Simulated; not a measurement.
{"material": "amorphous Ga₅₂Zn₄₈ oxide", "family": "amorphous oxide semiconductors", "design": {"base": "Ga", "second": "Zn", "second_percent": 48, "third": null, "third_percent": 0, "fourth": null, "fourth_percent": 0}, "nominal_atomic_percent": {"Ga": 23.01, "O": 55.75, "Zn": 21.24}, "method": "One cell of this glass, which learned potentials quenched from the melt and DFT then relaxed. One cell's values scatter about the glass's. Springs kept the hot anions from pairing. So fast a quench leaves more disorder than a real glass has, and the composition may really crystallise or unmix. VASP then calculated the cells in r²SCAN+rVV10 at one k-point, without spin. A cell counts as relaxed if no force is over 0.15 eV/Å. A learned potential proposes how the ions follow a strain or a field, and directions in which it slides are pinned. That can leave one cell's modulus a fifth too high. The moduli are Voigt's averages, an upper bound. Neighbours are counted within 1.32 times the cation's usual distance to its three nearest anions, and their means are over the cations. The mean bond length averages each kind of bond's median. The formation energy is from the elements' crystals and molecules, whose runs had their own cutoff and k-meshes, with no correction. The electrons' responses are plain r²SCAN's. The spectrum is of independent electrons on a finer mesh, with the empty bands raised by HSE06's shift. Tauc's line is fitted where α is 30,000 to 200,000 per cm, and no gap is given where it ends well below the cells' lowest transitions. The index is at 633 nm, from ε∞ in a finite field, with that spectrum's dispersion.", "check_against_measurements": {"summary": "Against measurements on dense films and bulk glasses of oxides and oxynitrides, this method's mean error, and its root-mean-square error in a change, were: density 1% low and 5% (45 cases); Young's modulus 18% low and 21% (29 cases); index 1% high and 3% (34 cases); dielectric constant κ 3% low and 37% (76 cases); Tauc gap 13% low and 23% (31 cases, and 1 with no value). Over amorphous materials of all sorts, they were 1% high and 2% for 50 bond lengths, and 1% high and 13% for 53 coordination numbers. No formation energy or thermal conductivity was compared.", "properties": {"density": {"bar": "met", "least_change_taken_as_resolved": "12%"}, "Young's modulus": {"bar": "missed, with an error in a change of 21% (23% among films), against a bar of 11% and 64% for predicting no change", "least_change_taken_as_resolved": "26%"}, "refractive index": {"bar": "missed, with an error in a change of 4.1% among films, against a bar of 3.5% and 19% for predicting no change", "least_change_taken_as_resolved": "7%"}, "dielectric constant κ": {"bar": "missed, with an error in a change of 37% (45% among films), against a bar of 15% and 90% for predicting no change", "least_change_taken_as_resolved": "57%"}, "mean bond length": {"bar": "missed, with an error in a change of 2.7% among films, against a bar of 2% and 22% for predicting no change", "least_change_taken_as_resolved": "4%"}, "mean coordination number": {"bar": "missed, with an error in a change of 13% (15% among films), against a bar of 10% and 69% for predicting no change", "least_change_taken_as_resolved": "17%"}}}, "atoms_in_the_cell": {"Ga": 22, "O": 54, "Zn": 21}, "density_g_per_cm3": 5.159, "youngs_modulus_gpa": 98.46, "mean_coordination": 4.349, "mean_bond_length_angstrom": 1.939, "formation_energy_ev_per_atom": -1.796, "bulk_modulus_gpa": 97.913, "shear_modulus_gpa": 36.948, "failures": [], "structure_from_the_learned_potential": {"cubic_cell_side_angstrom": 10.751, "positions_angstrom": {"Ga": [[6.689, 9.679, 0.848], [2.951, 10.081, 4.72], [7.446, 2.214, 0.443], [0.789, 8.365, 6.587], [8.145, 7.788, 8.842], [0.541, 6.467, 9.455], [5.926, 0.623, 5.954], [4.374, 3.038, 0.539], [3.148, 2.207, 5.634], [0.638, 0.575, 0.52], [8.328, 9.091, 6.176], [2.461, 4.039, 2.979], [7.867, 8.618, 3.213], [4.975, 8.203, 9.9], [0.291, 6.021, 2.108], [2.182, 9.286, 9.307], [0.322, 1.774, 6.187], [4.071, 3.729, 8.233], [4.541, 8.76, 2.717], [6.216, 5.354, 10.457], [9.931, 8.613, 0.577], [6.58, 5.731, 7.574]], "O": [[10.703, 7.841, 2.106], [1.626, 5.677, 3.42], [6.555, 1.202, 7.571], [10.282, 1.537, 7.778], [1.262, 6.91, 7.59], [3.227, 10.075, 2.876], [9.739, 7.495, 9.825], [4.615, 1.616, 1.628], [4.092, 0.5, 5.668], [0.353, 2.379, 0.075], [7.775, 7.297, 6.996], [3.563, 4.439, 1.527], [9.933, 2.032, 4.714], [10.375, 5.135, 5.704], [0.876, 3.127, 2.848], [3.792, 8.674, 8.568], [8.285, 8.853, 1.385], [6.585, 6.151, 1.356], [4.527, 3.068, 6.574], [6.577, 9.609, 5.886], [2.24, 10.709, 10.518], [1.122, 9.7, 7.83], [3.791, 7.09, 2.345], [7.926, 6.994, 4.027], [8.597, 9.598, 7.992], [1.639, 0.756, 5.136], [6.893, 0.518, 10.718], [1.741, 7.739, 10.236], [3.53, 2.965, 3.985], [1.628, 3.065, 6.332], [6.257, 9.432, 2.756], [0.356, 0.002, 2.257], [0.157, 4.679, 8.894], [2.718, 4.936, 8.282], [6.725, 8.807, 9.683], [6.139, 3.581, 0.514], [10.227, 10.192, 10.416], [5.722, 4.329, 8.76], [5.036, 6.555, 6.97], [1.11, 5.495, 0.498], [6.1, 4.339, 3.542], [4.567, 6.434, 10.186], [6.584, 1.71, 4.587], [9.604, 4.887, 2.498], [7.379, 4.369, 6.613], [3.368, 2.865, 9.783], [4.103, 8.414, 4.658], [1.539, 8.732, 4.854], [8.816, 9.948, 4.159], [8.454, 2.113, 1.987], [8.237, 2.756, 9.631], [7.375, 6.129, 9.233], [4.795, 9.257, 0.683], [9.915, 8.256, 5.777]], "Zn": [[1.674, 3.875, 10.027], [10.061, 3.131, 1.569], [5.061, 5.559, 2.418], [2.924, 6.483, 0.615], [7.133, 2.994, 8.055], [8.99, 6.384, 5.629], [7.712, 5.452, 2.774], [5.408, 8.116, 6.032], [8.359, 1.182, 3.775], [10.025, 2.945, 9.102], [1.017, 4.856, 7.046], [7.154, 10.711, 8.854], [0.762, 1.327, 3.498], [10.328, 3.966, 4.271], [2.599, 7.226, 4.004], [3.393, 6.712, 8.059], [10.224, 10.525, 8.504], [6.081, 3.724, 5.381], [10.706, 9.255, 3.603], [3.586, 0.111, 1.12], [5.328, 2.432, 3.217]]}}, "structure_relaxed_by_dft": {"cubic_cell_side_angstrom": 10.667, "positions_angstrom": {"Ga": [[6.634, 9.616, 0.856], [2.921, 9.987, 4.707], [7.383, 2.208, 0.469], [0.781, 8.285, 6.526], [8.095, 7.741, 8.768], [0.548, 6.424, 9.397], [5.873, 0.619, 5.921], [4.351, 2.986, 0.509], [3.113, 2.175, 5.59], [0.632, 0.598, 0.49], [8.267, 9.018, 6.093], [2.441, 3.985, 2.924], [7.79, 8.546, 3.209], [4.94, 8.147, 9.808], [0.293, 5.978, 2.101], [2.202, 9.25, 9.187], [0.296, 1.759, 6.136], [4.056, 3.651, 8.168], [4.496, 8.691, 2.704], [6.182, 5.324, 10.396], [9.883, 8.583, 0.587], [6.527, 5.673, 7.529]], "O": [[10.652, 7.793, 2.105], [1.607, 5.6, 3.427], [6.508, 1.216, 7.527], [10.107, 1.548, 7.698], [1.301, 6.848, 7.533], [3.176, 10.007, 2.863], [9.68, 7.459, 9.754], [4.62, 1.57, 1.604], [4.04, 0.479, 5.676], [0.384, 2.398, 0.04], [7.658, 7.244, 6.936], [3.523, 4.399, 1.464], [9.838, 2.018, 4.662], [10.296, 5.071, 5.653], [0.86, 3.073, 2.783], [3.806, 8.633, 8.438], [8.236, 8.8, 1.398], [6.52, 6.174, 1.363], [4.512, 3.053, 6.493], [6.506, 9.533, 5.835], [2.231, 10.666, 10.394], [1.128, 9.663, 7.722], [3.736, 7.023, 2.329], [7.81, 6.929, 4.037], [8.538, 9.521, 7.907], [1.598, 0.738, 5.1], [6.829, 0.533, 10.631], [1.749, 7.724, 10.152], [3.506, 2.918, 3.938], [1.622, 3.031, 6.337], [6.201, 9.406, 2.765], [0.322, 10.635, 2.207], [0.124, 4.673, 8.803], [2.695, 4.859, 8.295], [6.69, 8.749, 9.624], [6.099, 3.585, 0.564], [10.104, 10.159, 10.316], [5.699, 4.271, 8.703], [4.96, 6.427, 6.88], [1.105, 5.462, 0.484], [6.051, 4.311, 3.516], [4.527, 6.375, 10.071], [6.529, 1.709, 4.556], [9.51, 4.854, 2.457], [7.387, 4.35, 6.544], [3.36, 2.731, 9.676], [4.073, 8.326, 4.638], [1.515, 8.648, 4.806], [8.757, 9.868, 4.181], [8.399, 2.103, 2.001], [8.187, 2.807, 9.606], [7.358, 6.07, 9.18], [4.736, 9.171, 0.69], [9.83, 8.107, 5.737]], "Zn": [[1.698, 3.845, 9.925], [9.973, 3.134, 1.505], [5.005, 5.517, 2.413], [2.909, 6.454, 0.598], [7.14, 2.976, 7.993], [8.858, 6.252, 5.626], [7.638, 5.409, 2.758], [5.378, 8.022, 6.016], [8.277, 1.171, 3.759], [9.951, 2.959, 9.017], [1.014, 4.824, 6.987], [7.099, 10.628, 8.786], [0.731, 1.287, 3.453], [10.243, 3.93, 4.202], [2.581, 7.138, 4.003], [3.364, 6.642, 7.995], [10.144, 10.457, 8.417], [6.047, 3.704, 5.347], [10.625, 9.166, 3.594], [3.537, 0.104, 1.109], [5.304, 2.406, 3.177]]}}, "run_times": ["melt and quench on the learned potential PET-MAD-S 1.6 (with VASP's single points, to correct its pressure), 6 runs (97 to 104 atoms): 3,093 to 5,971 s each on 16 vCPUs (AMD EPYC).", "r²SCAN+rVV10 relaxation in VASP, 6 runs (97 to 104 atoms): 615 to 1,785 s each on 16 vCPUs (AMD EPYC).", "r²SCAN response to a field in VASP, 4 runs (97 to 104 atoms): 1,877 to 4,684 s each on 16 vCPUs (AMD EPYC).", "r²SCAN+rVV10 force constants in VASP, 4 runs (97 to 104 atoms): 1,506 to 2,056 s each on 16 vCPUs (AMD EPYC, Intel Xeon).", "r²SCAN+rVV10 elastic constants in VASP, 6 runs (97 to 104 atoms): 2,223 to 4,749 s each on 16 vCPUs (AMD EPYC, Intel Xeon).", "HSE06 levels in VASP, 4 runs (97 to 104 atoms): 224 to 314 s each on 16 vCPUs (AMD EPYC, Intel Xeon).", "r²SCAN optical spectrum in VASP, 4 runs (97 to 104 atoms): 1,815 to 2,293 s each on 16 vCPUs (AMD EPYC, Intel Xeon)."]}